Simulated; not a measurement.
{"formula": "La3Ag3Zn", "space_group": "C2/m", "property": "orbital make-up of the electronic states", "method": {"name": "r²SCAN, with Löwdin's projections of the states", "program": "our DFT code", "known_error": "In our tests on 61 crystals, our DFT code and VASP agreed within 0.05 eV on a centre and 1 point on a share nine times in ten, but another choice of orbitals often changes a share by 10 to 60% of itself, and typically moves a centre by 0.1 eV, or by 0.3 for an early metal's d and 0.7 for a metal's p."}, "notes": ["Our DFT code projects the states on free atoms' orbitals, made orthogonal by Löwdin's method, and our own script averages over energy, so counts and shares are approximate.", "A shell's centre is the mean energy of the middle 80% of its filled states, over all its element's atoms, and its marks are the means around their 10% and 90% points. Its count includes its share of the bonds, so a formally empty shell has one too.", "In our tests against measurement (in arXiv:1505.05245 and arXiv:2007.11150), r²SCAN put the d states of Zn and Cd 1.6 to 3.2 eV too high.", "Energies are from the Fermi level, and states are counted down to −12 eV, or −17 for La 5d and Zn 3d. A shell may have gaps between its marks, so its centre is a mean and needn't be a level. Weight in a distant band can pull a mark far out, and the centre too.", "Densities of states are of both spins, and are converged to about 5%, except beside narrow peaks and in dips. Those at the Fermi level are averaged over about 0.1 eV, so beside a steep edge they take in its tail.", "The rest of the states lies in shells that aren't named, such as most elements' outer s, or in no orbital, as between the atoms. Most metals' empty p shells aren't projected on, so their neighbours' counts and shares take in part of that weight.", "The d shell of La is wide enough to take in part of the neighbours' states, so its weight in the filled states and at the Fermi level can be too high.", "The f shell of La is empty in the free atom, so its count is mixed in from other states, and its weight in the filled states and at the Fermi level depends much on the projection."], "caution": "The crystal's structure or ground state is in some doubt; see the notes after the results.", "structure": {"cell": {"a": 10.982, "b": 4.52, "c": 15.818, "beta": 108.08}, "sites": [["La", "4i", 0.0448, 0, 0.3942], ["La", "4i", 0.1045, 0, 0.9199], ["La", "4i", 0.2521, 0, 0.2368], ["Ag", "4i", 0.3625, 0, 0.4562], ["Ag", "4i", 0.3917, 0, 0.9216], ["Ag", "4i", 0.4573, 0, 0.7607], ["Zn", "4i", 0.2519, 0, 0.6064]], "relaxed_in": "r²SCAN", "starting_structure": "a calculated one from the Alexandria database"}, "values": {"filled_shells": {"La 5d": {"electrons_per_atom": 2.3, "centre_eV": -1.63, "lower_mark_eV": -5.0, "upper_mark_eV": -0.2}, "La 4f": {"electrons_per_atom": 0.1, "centre_eV": -1.52, "lower_mark_eV": -5.3, "upper_mark_eV": -0.1}, "Ag 4d": {"electrons_per_atom": 9.7, "centre_eV": -5.22, "lower_mark_eV": -5.8, "upper_mark_eV": -4.6}, "Zn 3d": {"electrons_per_atom": 9.9, "centre_eV": -7.44, "lower_mark_eV": -7.5, "upper_mark_eV": -7.1}}, "states_at_the_fermi_level_per_eV_per_atom": 0.87, "mean_states_per_eV_per_atom_in_ranges_from_the_fermi_level": {"−1.5 to 0 eV": 0.61, "−0.3 to 0 eV": 0.8, "0 to 0.3 eV": 0.93, "0 to 1.5 eV": 1.16}, "shares_at_the_fermi_level_percent": {"La 5d": 67, "La 4f": 7, "Ag 4d": 2, "the rest": 24}, "states_at_the_fermi_level_per_eV_per_atom_of_its_element": {"La 5d": 1.37, "La 4f": 0.13, "Ag 4d": 0.047, "Zn 3d": 0.008}}, "ground_state": {"method": "r²SCAN", "program": "our DFT code", "energy_above_hull_meV_per_atom": 26, "magnetic_order": "ferromagnetic", "kind_of_order_is_decided_in_this_method": false}, "notes_on_the_results": {"notes": ["Within 1.5 eV of the Fermi level the density of states, per eV and atom and averaged over about 0.1 eV, is highest (2.30) at the upper end of that range. Within 1.5 eV of the Fermi level it is lowest (0.26) at the lower end of that range.", "The remaining notes are on the crystal's structure and ground state.", "The magnetic order is undecided, since a rougher run with opposed spins, which are slight within the atomic spheres, ended near or below parallel spins and wasn't followed up. DFT often gives a metal weak moments that the real one lacks, so this one's may not be real."]}, "run_times": {"this_property": ["Our DFT code, r²SCAN single point with density of states, 2 runs (14 atoms, 9×9×9 k-mesh, 16×16×16 k-mesh for the density of states, spin-polarised): 12 to 15 min each on 16 vCPUs (AMD EPYC)."]}}